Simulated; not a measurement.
{"formula": "Y3Au4Al4", "space_group": "Immm", "property": "Mössbauer parameters", "of": {"nucleus": "197Au"}, "method": {"name": "r²SCAN", "program": "dft", "known_error": "Those of linear gold(I) were 11 to 38% too small, and those of square-planar gold(III) up to 1.9 mm/s off, most of all where the measured one is near zero."}, "notes": ["Spin–orbit coupling is left out, which can move the gradients at and beside Au. In our tests it moved some heavy elements' by next to nothing, and Bi's in Bi₂Se₃ by over half.", "The line was fitted to shifts from −1.47 to +2.45 mm/s, so one outside that range may be further off."], "structure": {"cell": {"a": 4.239, "b": 7.184, "c": 14.465}, "sites": [["Y", "2a", 0, 0, 0], ["Y", "4j", 0.5, 0, 0.3793], ["Au", "4h", 0, 0.2033, 0.5], ["Au", "4i", 0, 0, 0.2195], ["Al", "8l", 0, 0.3072, 0.3258]], "relaxed_in": "r²SCAN", "starting_structure": "a guess, made by putting other elements into another crystal's structure, and relaxing or resizing it with learned potentials"}, "values": {"sites": {"Au1": {"isomer_shift_mm_per_s": null, "quadrupole_splitting_mm_per_s": -1.95, "Vzz_1e21_V_per_m2": -17.9, "asymmetry": 0.39, "Vzz_axis": "along c"}, "Au2": {"isomer_shift_mm_per_s": null, "quadrupole_splitting_mm_per_s": -1.38, "Vzz_1e21_V_per_m2": -12.7, "asymmetry": 0.37, "Vzz_axis": "along a"}}}, "ground_state": {"method": "r²SCAN", "program": "dft", "energy_above_hull_meV_per_atom": 1, "magnetic_order": "none"}, "notes_on_the_results": {"notes": ["The parameters are for atoms at rest. Velocities are for the γ ray of 77.3 keV. The splitting has the sign of eQVzz, for the ground level's tabulated quadrupole moment Q of +547 mb (Stone, IAEA, INDC(NDS)-0833, 2021). A site's number counts its element's sites in the structure's order.", "At Au1 the isomer shift comes out as +5.82 mm/s.", "At Au2 the isomer shift comes out as +4.86 mm/s.", "By Löwdin's projections in the DFT code, Au1's d orbitals hold 9.55 electrons, and dxy + dx²−y² − (dxz + dyz)/2 − dz² is +0.03, with z along the axis of Vzz; Au2's d orbitals hold 9.51 electrons, and dxy + dx²−y² − (dxz + dyz)/2 − dz² is +0.03, with z along the axis of Vzz. These counts move charge from anions to cations, so they compare only between sites with like neighbours, and to about 0.03 electron. A positive imbalance makes Vzz more positive, but uneven p orbitals, which aren't counted, often outweigh it.", "The isomer shift is against a source in Pt, from the density at the nucleus by a straight line that is fitted to the measured shifts of 12 sites. It misses those by nearly a fifth of their range, so the shift isn't given as a value."]}, "run_times": {"this_property": ["r²SCAN single point with electric field gradients (11 atoms, 960 k-points): 55 s on 4 vCPUs (Intel Xeon).", "r²SCAN single point with electric field gradients on a coarser k-mesh as a check (11 atoms, 432 k-points): 48 s on 4 vCPUs (Intel Xeon).", "r²SCAN single point (11 atoms, 432 k-points): 32 s on 4 vCPUs (AMD EPYC).", "Together these used 9.0 vCPU-minutes."]}}